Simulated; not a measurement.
{"formula": "Lu2CuB4O10", "space_group": "P2_1/c", "property": "relaxed structure and formation energy", "method": {"name": "r²SCAN", "program": "dft", "known_error": "On oxides and halides in our tests, it missed measured formation enthalpies by 0.07 eV per atom and volumes by 1% on average. Its competing phases and elements may have used any of our builds. Put on one zero, their energies agreed within 0.13 meV per atom in nine of ten, but about one magnetic run in fifty ended in another state."}, "notes": ["A learned potential took the relaxation's first steps, and DFT finished it. No distortion of lower symmetry was looked for, except any that an order of spins or orbitals brings, so the crystal may be unstable against one.", "The hull is built from a list of measured and predicted phases of these elements, in the same method. Most of those were relaxed by a learned potential and then loosely by DFT, which in a few left the potential's cell as it was.", "In our tests the cohesive energies of 22 transition metals missed by 0.4 eV per atom on average, and a compound carries its elements' errors in proportion.", "A label such as B1 counts that element's sites, in the structure's order.", "Our list of phases has no other structure of this formula, so none was compared.", "r²SCAN can choose the wrong magnetic order, or give one to a crystal that really has none."], "caution": "Some of these results are doubtful; see the notes after them.", "structure": {"cell": {"a": 4.525, "b": 7.176, "c": 9.25, "beta": 89.8}, "sites": [["Lu", "4e", 0.0023, 0.1029, 0.3352], ["Cu", "2a", 0, 0, 0], ["B", "4e", 0.4632, 0.7307, 0.9201], ["B", "4e", 0.4695, 0.0974, 0.8368], ["O", "4e", 0.214, 0.5898, 0.6663], ["O", "4e", 0.2312, 0.6088, 0.9597], ["O", "4e", 0.3215, 0.5897, 0.3612], ["O", "4e", 0.3374, 0.164, 0.6984], ["O", "4e", 0.3537, 0.2214, 0.9519]], "relaxed_in": "r²SCAN", "before_relaxation": {"source": "a measured one from the Crystallography Open Database", "space_group": "P2_1/c", "cell": {"a": 4.514, "b": 7.183, "c": 9.281, "beta": 90}, "sites": [["Lu", "4e", 0.002, 0.1024, 0.3349], ["Cu", "2a", 0, 0, 0], ["B", "4e", 0.4673, 0.7325, 0.9184], ["B", "4e", 0.4692, 0.0942, 0.8353], ["O", "4e", 0.2178, 0.5908, 0.6648], ["O", "4e", 0.2343, 0.6086, 0.9613], ["O", "4e", 0.3183, 0.5884, 0.3592], ["O", "4e", 0.3329, 0.164, 0.6991], ["O", "4e", 0.3488, 0.2216, 0.9555]]}}, "values": {"formation_energy_eV_per_atom": -2.825, "energy_above_hull_meV_per_atom": 0, "cohesive_energy_eV_per_atom": 6.69, "band_gap_eV": 1.38, "gap_is_direct": false, "least_direct_gap_eV": 1.39, "density_g_per_cm3": 6.82, "volume_Å3_per_atom": 8.83, "magnetic_order": "ferromagnetic", "kind_of_order_is_decided_in_this_method": false, "net_moment_μB_per_formula_unit": 1.0, "dimensions_of_bonding": 3, "is_polar": false, "nearest_neighbours_Å": {"B–O": 1.41, "Cu–O": 1.93, "Lu–O": 2.17}, "neighbours": {"Lu": "8 O at 2.17 to 2.59 Å [1 more O at 3.37 Å]", "Cu": "6 O (2 at 1.93, 2 at 2.04 and 2 at 2.30 Å)", "B1 and B2": "4 O at 1.41 to 1.54 Å", "O1": "1 B at 1.43 Å, 1 Cu at 1.93 Å (B–O–Cu 120°) and 2 Lu at 2.29 and 2.41 Å", "O2": "1 B at 1.41 Å and 2 Lu at 2.17 Å", "O3": "2 B at 1.52 and 1.54 Å (128° apart), 1 Cu at 2.04 Å and 1 Lu at 2.34 Å", "O4": "2 B at 1.49 and 1.50 Å (119° apart) and 2 Lu at 2.48 and 2.59 Å", "O5": "2 B at 1.48 and 1.49 Å (121° apart), 1 Cu at 2.30 Å and 1 Lu at 2.30 Å"}, "shortest_distances_of_other_pairs_Å": {"Lu–Cu": 3.19, "Lu–Lu": 3.39}, "lowest_mixture_of_other_formulas": [{"formula": "LuBO3", "space_group": "C2/c", "share_of_atoms": 0.588, "formation_energy_eV_per_atom": -3.334, "structure_is_by_analogy": true}, {"formula": "CuB2O4", "space_group": "I-42d", "share_of_atoms": 0.412, "formation_energy_eV_per_atom": -2.092, "structure_is_from": "the Materials Project"}], "energy_above_that_mixture_meV_per_atom": -3}, "measured": ["Measured at an unlisted temperature: a = 4.514 Å, b = 7.183 Å, c = 9.281 Å and β = 90.00° (Zeitschrift für Naturforschung B 50, 1141, 1995; COD 7209501). The relaxed volume is 0.2% smaller. In the measured cell, the relaxed fractional coordinates put every atom within 0.04 Å of its measured place.", "Measured: volume 8.85 Å³/atom (diffraction)."], "notes_on_the_results": {"notes": ["The lowest orders that were compared lie within 1 meV per magnetic atom of each other, so in this method the crystal would order only below about 10 K, if at all, unless other pairs of spins couple more strongly.", "Through its 8 O, Lu shares edges with 3 Lu, 2 Cu and 2 B, and corners with 8 B. Through its 6 O, Cu shares edges with 4 Lu and 2 B, and corners with 6 B. Through its 4 O, B1 shares corners with 6 Lu, 2 Cu and 3 B (B–O–B 119 to 128°). Through its 4 O, B2 shares edges with 2 Lu and 1 Cu, and corners with 2 Lu, 1 Cu and 3 B (B–O–B 119 to 128°).", "The formation energy is relative to hcp Lu (ferromagnetic in r²SCAN, unlike the real metal; the moments lower that metal by about 25 meV per Lu atom), fcc Cu, α-rhombohedral B and O₂ molecules.", "The relaxed crystal is itself among the listed phases, one from the Materials Project, and the Materials Project or the COD lists a sample in its space group.", "The magnetic order is undecided, since the lowest states are too close to rank with confidence.", "The band gap is indirect, from Γ to the zone-boundary point k = (0.5, 0, 0). Both edges of the gap belong to the minority spin. The least direct gap within one spin lies at the zone-boundary point k = (0.5, 0, 0). Here k is in the reciprocal axes of the conventional cell.", "Without a U, the gap in r²SCAN of a compound with moments on an open d shell can be several times too narrow."]}, "run_times": {"relaxation_and_ground_state": ["The learned potential PET-MAD, first guess at the structure, which DFT may not use (34 atoms): 18 s on 4 vCPUs (AMD EPYC).", "r²SCAN single point, 12 runs (spin-polarised): from 10 s (34 atoms, 32 k-points, light settings) to 36 s (34 atoms, 120 k-points) on 16 vCPUs (AMD EPYC), summing to 3.7 min.", "r²SCAN single point (34 atoms, 36 k-points, light settings): 17 s on 4 vCPUs (AMD EPYC).", "r²SCAN relaxation (34 atoms, 36 k-points, spin-polarised, 6 steps): 41 s on 16 vCPUs (AMD EPYC).", "r²SCAN single point with band energies, 2 runs (34 atoms, 120 k-points, spin-polarised): 39 s (bands at 43 k-points) and 55 s (bands at 92 k-points) on 16 vCPUs (AMD EPYC).", "Together these used 98 vCPU-minutes."]}}